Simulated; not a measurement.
{"material": "amorphous Sb₂₂Ge₁₄Se₆₄", "nominal_atomic_percent": {"Ge": 14.0, "Sb": 22.0, "Se": 64.0}, "how_its_cells_were_made": "A learned potential (a NEP) cooled 6 melts of about 100 atoms (starting temperature 1200 K) at 0.7 K/ps, under 0.3 GPa, and another, PET-MAD, annealed them. VASP, in r²SCAN+rVV10 without spin, then relaxed each glass's atoms and volume at 0 K. The melts were cooled under a load, which was chosen to bring six trial glasses near their measured densities. So fast a quench leaves more disorder than a real glass has, and the composition may really crystallise or unmix.", "cells": 6, "density": {"method": "The volume that VASP's r²SCAN+rVV10 gave after the learned potential's quench.", "known_error": "It was about 4% under the measured density in 32 chalcogenide glasses and films.", "g_per_cm3": 4.68}, "thermal_conductivity": {"method": "Calculated by the harmonic theory of Allen and Feldman, in r²SCAN+rVV10 without spin, by our plane-wave PAW DFT code. That relaxed each cell's atoms again at its volume, to 0.003 eV/Å, and found its force constants by perturbation theory, at 300 eV and Γ. They were interpolated to 4×4×4 wavevectors, with the long-ranged forces of the Born charges. Those forces are left out in cells 4 and 6, where the filled and empty levels at that k-point, which may be a defect's, lie within 0.5 eV, and the levels there are smeared by 0.05 eV. A mode's diffusivity sums its couplings to the others by the heat flux, and we gave that sum's delta function a Gaussian's standard deviation of 0.36 to 0.37 meV, which is four spacings of the lower half of the modes. The modes have Bose–Einstein statistics, and the structure is frozen at every temperature. Anharmonicity, the long free paths of sound waves, any electrons' heat and a film's interfaces are left out.", "known_error": "It usually reads low, and it failed its check on changes. For about 35 chalcogenide glasses and films at room temperature, it gave a median of about 0.75 of the measured value, and 0.6 to 1.15 for eight in ten. Most bulk selenides read about 0.7, as did Ge₂Sb₂Te₅, the best-measured film, while one laboratory's films and two Te-rich glasses mostly read high. It followed the changes among bulk Ge–Ga–Se glasses, but among like tellurides it did worse than assuming none. Other temperatures are unchecked, and many such glasses soften or crystallise below 600 K.", "numerical_tests": "In tests on about ten chalcogenide cells, another k-point moved the value at 300 K by up to 4%, and the recommended 500 eV by about 1% at most. Leaving out the Born charges' forces lowered it by 2 to 6%. VASP's force constants, with our own sum, gave 7% more in one cell. Twice the atoms moved GeSe₂'s by −1 ± 3%.", "cautions": ["Some of these results are doubtful; see the notes after them."], "at_300_k_w_per_m_k": 0.145, "its_standard_error_over_the_cells": 0.005, "by_cell_at_300_k_w_per_m_k": {"1": 0.137, "2": 0.146, "3": 0.163, "4": 0.148, "5": 0.146, "6": 0.129}, "thermal_diffusivity_at_300_k_mm2_per_s": 0.114, "by_temperature_w_per_m_k": {"100 K": 0.131, "150 K": 0.139, "200 K": 0.142, "250 K": 0.144, "300 K": 0.145, "400 K": 0.146, "500 K": 0.146, "600 K": 0.146}, "notes_on_the_results": {"cautions": ["In cell 3, some interpolated modes away from Γ are imaginary, and are left out."]}}, "minimum_thermal_conductivity": {"method": "Cahill and Pohl's formula, for comparison, with the speeds of sound from Voigt's averages of VASP's r²SCAN+rVV10 elastic constants. For those a learned potential proposed how the ions follow a strain.", "known_error": "It reads high. For about 35 chalcogenides, the value at 300 K was a median 1.3 times the measured one, and 1.1 to 2.1 for eight in ten. Such cells' Young's moduli average about 14% under the measured ones, so the speeds are probably a little low.", "longitudinal_and_transverse_speeds_km_per_s": [2.15, 1.15], "at_300_k_w_per_m_k": 0.25, "at_high_temperature_w_per_m_k": 0.25}, "thermodynamics": {"method": "Our harmonic sums over the same r²SCAN+rVV10 modes of our DFT code, at constant volume.", "known_error": "They weren't checked against measurements. They leave out anharmonicity, expansion, the glass transition and the configurational entropy.", "heat_capacity_j_per_g_k": {"100 K": 0.205, "150 K": 0.241, "200 K": 0.258, "250 K": 0.267, "300 K": 0.272, "400 K": 0.277, "500 K": 0.28, "600 K": 0.282}, "vibrational_entropy_at_300_k_j_per_k_and_mole_of_atoms": 42.7, "zero_point_energy_mev_per_atom": 25.1}, "vibrations": {"method": "Our sums over the same harmonic r²SCAN+rVV10 modes and Allen–Feldman diffusivities of our DFT code, with the cells pooled. A participation ratio is 1 where all atoms share a mode's energy equally.", "known_error": "They weren't checked against measurements. In four cells of various glasses, VASP's wavenumbers agreed within about 5 cm⁻¹ (root mean square). So small a cell describes the lowest band poorly, and overstates a localised mode's participation ratio.", "columns": ["per cent of the modes", "their mean diffusivity in mm²/s", "per cent of the conductivity at 300 K", "their mean participation ratio at Γ", "per cent of the infrared intensity at Γ, by the Born charges of cells 1, 2, 3 and 5"], "by_wavenumber_per_cm": {"0 to 20": [3.0, 0.442, 12.4, 0.42, 0.3], "20 to 40": [9.1, 0.285, 23.8, 0.47, 1.2], "40 to 60": [11.1, 0.202, 20.7, 0.46, 2.5], "60 to 80": [11.5, 0.142, 15.0, 0.45, 4.2], "80 to 100": [10.9, 0.106, 10.5, 0.41, 5.2], "100 to 120": [7.9, 0.069, 5.0, 0.32, 5.9], "120 to 140": [4.5, 0.043, 1.7, 0.2, 4.8], "140 to 160": [2.3, 0.025, 0.5, 0.11, 5.3], "160 to 180": [4.4, 0.048, 1.9, 0.13, 16.1], "180 to 200": [8.5, 0.05, 3.6, 0.22, 14.8], "200 to 220": [8.9, 0.034, 2.6, 0.2, 7.7], "220 to 240": [3.9, 0.014, 0.4, 0.1, 3.8], "240 to 260": [2.4, 0.014, 0.3, 0.07, 6.8], "260 to 280": [4.4, 0.019, 0.7, 0.08, 7.7], "280 to 300": [4.8, 0.017, 0.6, 0.08, 8.7], "300 to 320": [2.1, 0.014, 0.2, 0.07, 4.5], "320 to 340": [0.3, 0.002, 0.0, 0.03, 0.4]}}, "dielectric_response": {"method": "Perturbation theory in r²SCAN+rVV10 by our DFT code, on one shifted k-point, with the ions' part from the harmonic modes at Γ. One soft mode can dominate that part in a cell, so these are medians over cells 1, 2, 3 and 5.", "known_error": "These weren't checked against measurements, and defect levels in a quenched cell's gap can inflate them. In 99 chalcogenide cells the electronic constant was a median 6% above that of a method in VASP, and the static one 9%.", "electronic_dielectric_constant": 8.13, "static_dielectric_constant": 15.1, "mean_born_charges_e": {"Ge": 2.53, "Sb": 2.92, "Se": -1.56}}, "run_times": ["r²SCAN+rVV10 relaxation, perturbation theory with a field and Allen–Feldman sums in our DFT code, 4 runs (100 atoms): 785 to 1,299 s each on 16 vCPUs (AMD EPYC).", "r²SCAN+rVV10 relaxation, perturbation theory and Allen–Feldman sums in our DFT code, 2 runs (100 atoms): 992 s each on 16 vCPUs (AMD EPYC)."]}